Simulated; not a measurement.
{"formula": "Mg3Al2Si3O12", "space_group": "Ia-3d", "property": "the optical frequencies, with the atoms that move in each", "method": {"name": "lattice dynamics at Γ, starting from the crystal as relaxed in LDA", "program": "our DFT code", "run_in": "LDA", "as_run": ["Our DFT code calculated the vibrations at Γ by perturbation theory in LDA, for the relaxed crystal."], "in_general": "The harmonic frequencies at the zone centre of the primitive cell are calculated in the ground state's own method and magnetic order, for a metal or an insulator. They leave out the longitudinal shift, anharmonicity and the rest of the zone, so they can't show that a crystal is stable. Against 15 or more crystals' measurements, r²SCAN's and HSE06's highest frequency was typically 2 or 3% off, more if soft. Our DFT code gives the force constants, or VASP the forces on displaced atoms, from which our own scripts take them. The scripts impose the crystal's symmetry and the acoustic sum rule, and find the modes."}, "notes": ["Our DFT code calculated the vibrations at Γ by perturbation theory in LDA, for the relaxed crystal."], "structure": {"cell": {"a": 11.349}, "sites": [["Mg", "24c", 0.125, 0, 0.25], ["Al", "16a", 0, 0, 0], ["Si", "24d", 0.375, 0, 0.25], ["O", "96h", 0.0326, 0.5518, 0.347]], "relaxed_in": "LDA", "starting_structure": "a measured one from the Crystallography Open Database"}, "values": {"lowest_optical_vibration_at_Γ_in_cm⁻¹": 132, "highest_vibration_at_Γ_without_the_longitudinal_shift_in_cm⁻¹": 1063}, "notes_on_the_results": {"notes": ["Optical vibrations at Γ in cm⁻¹, each with the element that has the largest share of its kinetic energy: 132 (×3, 75% Mg), 134 (×3, 57% O), 137 (74% O), 139 (×3, 70% Mg), 144 (×3, 93% Mg), 171 (×3, 84% Mg), 173 (×3, 62% Mg), 176 (×3, 76% O), 194 (×3, 81% Mg), 200 (×3, 51% O), 207 (×2, 40% Mg), 207 (×3, 32% Mg), 207 (×2, 59% O), 209 (×3, 61% O), 216 (×3, 58% O), 220 (×3, 42% O), 235 (53% Mg), 257 (×3, 45% O), 259 (×3, 82% O), 267 (×3, 84% Mg), 280 (×3, 83% O), 285 (×3, 37% O), 285 (×3, 65% O), 301 (×2, 70% Mg), 309 (68% O), 310 (56% O), 312 (×2, 99% O), 314 (85% Mg), 317 (×3, 64% O), 326 (×3, 82% Mg), 332 (×3, 55% O), 333 (×3, 72% O), 337 (×3, 38% O), 338 (×3, 75% O), 339 (×2, 64% O), 339 (×3, 68% O), 343 (×2, 71% O), 347 (×3, 72% O), 359 (100% O), 368 (×2, 72% O), 369 (54% O), 371 (×2, 76% O), 374 (×3, 61% O), 374 (×3, 87% O), 381 (90% O), 383 (×3, 78% O), 400 (×3, 68% O), 414 (×3, 41% O), 424 (×2, 50% O), 437 (78% O), 450 (×3, 62% O), 452 (×3, 54% Al), 458 (68% O), 465 (×3, 88% O), 466 (×3, 93% O), 481 (×3, 89% O), 493 (×3, 75% O), 495 (×3, 83% O), 500 (×3, 73% O), 505 (×2, 65% O), 508 (×2, 98% O), 517 (72% Al), 533 (×3, 56% Al), 541 (×3, 42% Al), 545 (×2, 67% O), 549 (100% O), 566 (×3, 85% O), 569 (63% O), 583 (×3, 43% O), 585 (×3, 91% O), 614 (×2, 74% O), 630 (×3, 80% O), 632 (×3, 63% O), 640 (×3, 61% O), 648 (×2, 58% O), 661 (×3, 57% O), 708 (64% O), 860 (×2, 100% O), 861 (×3, 65% O), 876 (×3, 81% O), 876 (×3, 59% O), 877 (×3, 61% O), 881 (×3, 92% O), 905 (97% O), 906 (×2, 90% O), 907 (×3, 63% O), 908 (×3, 59% O), 914 (×3, 65% O), 918 (100% O), 943 (×2, 57% O), 946 (×2, 54% O), 955 (×3, 70% O), 973 (×3, 68% O), 976 (×3, 60% O), 1029 (64% O), 1045 (58% O), 1063 (×3, 62% O). In a polar crystal these are the transverse frequencies.", "Each element's frequency in cm⁻¹, if one of its atoms moved in every primitive cell, all in step, with the other atoms held, as a root mean square over sites and directions: Mg 266, Al 468, Si 663 and O 577. The root mean square of all the frequencies at Γ, with the three acoustic ones as zero, is 546 cm⁻¹."]}, "run_times": {"this_calculation": ["Our DFT code, LDA DFPT Γ-point phonons with their ground state (80 atoms, 3×3×3 k-mesh): 2.4 min on 16 vCPUs (Intel Xeon)."]}}